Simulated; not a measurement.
{"formula": "Sc2S3", "space_group": "Fddd", "property": "barrier to an ion's migration", "of": {"ion": "S", "charge": -2, "mechanism": "vacancy", "path": "the easiest"}, "method": {"name": "r²SCAN in a supercell, on paths from nudged elastic bands in the learned potential PET-MAD", "program": "The DFT code, with UPET 0.3.1 and ASE 3.30 for the paths", "known_error": "For doubly charged ions in crystals without moments we have compared only four barriers with measurements, which plain r²SCAN missed by 0.1 to 0.3 eV, three of them too low."}, "notes": ["The barrier is the least energy, above the lowest form of one isolated vacancy, at which the hops that were found join into an endless path. The energy to make the vacancy, its binding to other defects, and zero-point motion are left out.", "The supercell has 60 atoms and repeats every 10.4 Å, with the crystal's lattice held. The vacancy is made by removing S²⁻, against a uniform background charge, so no polaron goes with it.", "An element's sites are numbered in the order in which the structure lists them.", "Fixed settings of the search for hops, unless a run says otherwise: BFGS relaxes the defect's forms to 0.015 eV/Å or for 150 steps, whichever comes first. A band starts with 5 to 9 images between its ends, and has springs of 1 eV/Å² and the improved tangent. FIRE moves it to 0.3 eV/Å or for 25 steps, and then, with its top image climbing and looser limits for the others, to 0.04 eV/Å or for 80 steps. A band that passes a resting place is split there. A top image that hasn't settled is then moved on its own, by BFGS. A hop is given up if its ends relax to other places, if over 0.12 eV/Å is left on its top image, or if an atom jumps over 2.2 Å between images. In a larger cell BFGS relaxes each form and saddle to 0.01 eV/Å or for 110 steps, with a saddle kept from moving along its band. Any band still running 120 minutes into the search is stopped, and so is any relaxation at 180 minutes.", "Fixed settings of DFT's correction of a hop: it takes up to 10 quasi-Newton steps, which start from the potential's force constants and move no atom over 0.2 Å. They end once the next is predicted to change the energy by under 0.02 eV, or 0.06 after the last that is allowed, and that change is added. A saddle whose first forces reach 0.15 eV/Å (rms) is also tested by a step off it, if any step is left.", "The remaining notes are on the crystal's structure and ground state.", "The gap in r²SCAN is typically 20 to 30% too narrow, by our tests."], "caution": "Some of these results are doubtful; see the notes after them.", "values": {"barrier_eV": 1.67, "path_crosses_the_crystal": "in the ab plane", "hops_calculated_in_DFT": [{"between": "S2 and S2", "length_Å": 3.57, "direction": "along c", "saddle_above_the_lowest_form_eV": 1.63}, {"between": "S2 and S2", "length_Å": 3.58, "direction": "along a", "saddle_above_the_lowest_form_eV": 1.67}], "energy_above_the_lowest_form_eV": {"S1": 0.0, "S2": 0.21}, "neighbours_of_the_moving_ion": {"at_the_limiting_saddle": "2 Sc at 2.35 Å, 2 more Sc at 3.08 to 3.11 Å and 4 S at 3.21 to 3.36 Å", "nearest_other_atom_there": "S at 4.12 Å", "nearest_Sc_there_had_they_not_moved": "1.78 to 1.95 Å", "nearest_Sc_when_it_is_on_its_lattice_site": "4 at 2.56 to 2.61 Å"}, "by_the_learned_potential_alone": {"barrier_without_size_correction_eV": 1.65, "energies_along_the_limiting_hop_without_size_correction_eV": [0.13, 0.39, 0.93, 1.43, 1.65, 1.41, 0.92, 0.39, 0.15], "limiting_hop_bows_by_Å": 0.0}}, "structure": {"origin_choice": 2, "cell": {"a": 7.414, "b": 10.418, "c": 22.121}, "sites": [["Sc", "16g", 0.125, 0.125, 0.0414], ["Sc", "16g", 0.125, 0.125, 0.3775], ["S", "16e", 0.3654, 0.125, 0.125], ["S", "32h", 0.1166, 0.3702, 0.2056]], "relaxed_in": "r²SCAN", "starting_structure": "a calculated one from the Materials Project"}, "ground_state": {"method": "r²SCAN", "program": "dft", "energy_above_hull_meV_per_atom": 0, "magnetic_order": "none"}, "notes_on_the_results": {"notes": ["The potential's own values and the neighbours at the saddle come from structures that the learned potential PET-MAD relaxed and DFT didn't. The potential was trained on r²SCAN, and has no notion of charge.", "As the potential relaxes it in this supercell, without DFT, the vacancy is lowest at S1. It is 0.13 eV higher at S2.", "For the lowest vacancy, the limiting saddle, the other form and the other saddle, DFT's energy is that of a structure which the potential relaxed and DFT didn't, since DFT's forces on it were already small. The path that was followed crosses the crystal along a. With other hops, which only the potential followed here and puts no higher than the limiting one, a path crosses the crystal in the ab plane.", "The barrier isn't corrected for the strain between the defect and its periodic copies, which is often worth 0.1 eV. The potential's correction, from a cell of 240 atoms (18.8 Å), wasn't applied, since its energies, on structures that it relaxed and DFT didn't, shift there against each other by up to 0.22 eV, which for an anion's vacancy may come from a change of its charge in the potential, and not from strain. By a sum over point charges, the charge's interaction with its copies makes the barrier too high by about 0.6 eV divided by the static permittivity, which wasn't calculated.", "On the potential's vacancy and saddle, r²SCAN found forces of 0.06 eV/Å (rms), so small that the energy to be gained by relaxing was only estimated.", "Joining hops into one network in all three directions takes 1.99 eV, by a calculation that rests partly on structures which only the potential relaxed.", "In the supercell the potential has 1.65 eV for the saddle that limits its own easiest path, and on the same structures, with no atom moved, a second potential, PET-OMat, has 1.51 eV.", "The search follows a limited number of forms and hops, and can miss a lower path. Of 17 candidate hops, 9 were followed to a saddle."]}, "run_times": {"this_property": ["The learned potential PET-MAD, relaxations and nudged elastic bands for a vacancy's hops (59 atoms, at least 9 paths, minima and saddles relaxed again with 239 atoms): 3.2 min on 16 vCPUs (Intel Xeon).", "The learned potential PET-MAD, finite-difference Hessian to precondition DFT's steps, 4 runs (59 atoms): 37 to 59 s each on 4 vCPUs (AMD EPYC), summing to 3.4 min.", "r²SCAN single point, 4 runs (59 atoms, 1 k-point, charged cell): 17 to 21 s each on 4 vCPUs (AMD EPYC), summing to 77 s.", "Together these used 70 vCPU-minutes."]}}